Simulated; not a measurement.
{"formula": "ScCo4Al3", "space_group": "P4/mmm", "property": "altermagnetism and spin splitting", "method": {"name": "r²SCAN", "program": "dft", "known_error": "Its classing of a given order agreed with a second analysis for all 137 antiferromagnets in our tests, so it is as sure as the calculated order and structure."}, "notes": ["The remaining notes are on the crystal's structure and ground state.", "r²SCAN puts the magnetic metals Cr, Fe and Co too low in energy beside many of their compounds, so one that has been made can seem unstable, most of all where that element is among its competing phases.", "r²SCAN can give a metal moments that are too large, or that the real one lacks, and can choose the wrong order."], "caution": "The crystal's structure or ground state is in some doubt; see the notes after the results.", "values": {"is_altermagnet": false, "largest_spin_moment_within_a_sphere_μB": 0.75, "best_other_order_less_best_altermagnet_meV_per_magnetic_atom": -4.7}, "structure": {"cell": {"a": 4.126, "c": 5.802}, "sites": [["Sc", "1a", 0, 0, 0], ["Co", "4i", 0, 0.5, 0.2636], ["Al", "1b", 0, 0, 0.5], ["Al", "1c", 0.5, 0.5, 0], ["Al", "1d", 0.5, 0.5, 0.5]], "relaxed_in": "r²SCAN", "starting_structure": "a calculated one from the Alexandria database"}, "ground_state": {"method": "r²SCAN", "program": "dft", "energy_above_hull_meV_per_atom": 16, "magnetic_order": "antiferromagnetic"}, "notes_on_the_results": {"notes": ["In the calculated order, spins are opposed in all of the Co–Co pairs at 2.74 Å and in half at 2.92 Å. The real crystal's pattern can be another.", "It isn't an altermagnet, since a translation takes one spin's atoms to the other's, which makes the two spins' bands the same at every k-point. Of the orders that were searched, the best altermagnet lies 4.7 meV per Co higher. That compares the best order of each sort on the structure and k-points of the search's rougher runs, and so leaves out what each gains by relaxing.", "The remaining notes are on the crystal's structure and ground state.", "In its magnetic order, a distortion strains the crystal by up to 1.3%, which is averaged out in the structure that is given."]}}